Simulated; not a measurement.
{"formula": "ScAg6Si2", "space_group": "P4/mmm", "property": "optical response and colour of a metal", "method": {"name": "r²SCAN", "program": "dft", "known_error": "In our tests on 21 metals, its reflectance near 633 nm missed the measured one by 4 percentage points in the median, but by 19 to 28 in copper, TiN and AuAl₂, and in an earlier test by 38 in VN."}, "notes": ["The spectrum is that of independent particles, without local fields or spin–orbit coupling. The free electrons' damping isn't calculated, but taken as 0.1 eV. The transitions between bands are smeared by 0.1 eV, and their lifetimes, which would smooth peaks and dips, are left out.", "A reflectance is a flat surface's at normal incidence, and the colour is that of its mirror reflection in daylight. They and ε are means over polarisations. The film is free-standing and has that mean ε, and the sunlight is AM1.5G. The sphere is far smaller than the wavelength, and a value for a range is a mean over photon energy. The dip is the lowest clear local minimum from 390 to 750 nm, and its place is only rough.", "r²SCAN puts the filled d bands of Ag too high, so any transitions from them begin too low, in a true metal by some tenths of an eV.", "The lowest plasmon is taken as the first energy at which ε₁ rises through zero with an ε₂ under 2, or under 5 if that zero is sharp. The strongest peak of energy loss can lie far higher. Over 8 eV ε₁ often grazes zero, so the plasmon can be many eV wide, and another zero could have counted. Its energy hasn't been tested against measurement."], "structure": {"cell": {"a": 4.025, "c": 9.655}, "sites": [["Sc", "1a", 0, 0, 0], ["Ag", "1b", 0, 0, 0.5], ["Ag", "1d", 0.5, 0.5, 0.5], ["Ag", "4i", 0, 0.5, 0.2772], ["Si", "2h", 0.5, 0.5, 0.1157]], "relaxed_in": "r²SCAN", "starting_structure": "a guess, made by putting other elements into a known structure and scaling its cell"}, "values": {"unscreened_plasma_energy_of_free_electrons_eV": 5.08, "least_unscreened_plasma_energy_over_polarisations_eV": 4.89, "polarisation_of_plasmon_and_onset": "along c", "lowest_plasmon_eV": 10.58, "interband_onset_eV": null, "reflectance_percent": {"450 nm": 55, "550 nm": 52, "633 nm": 56, "650 nm": 58}, "permittivity_at_633_nm": {"ε1": -4.9, "ε2": 12}, "dip_in_reflectance": {"wavelength_nm": 570, "reflectance_percent": 52}, "interband_ε2": {"0.5 eV": 78, "0.75 eV": 56, "1 eV": 35, "1.25 eV": 22, "1.5 eV": 17, "2 eV": 12, "3 eV": 9.6, "5 eV": 6.0}, "plasmonic_quality_−ε1/ε2_at_633_nm": 0.41, "colour_CIELAB": {"L*": 78, "a*": 2, "b*": -2, "C*": 3}, "sunlight_absorbed_by_an_opaque_piece_percent": 34, "daylight_through_a_10_nm_film_percent": 32, "width_of_hyperbolic_range_eV": 0.0, "absorption_of_a_small_sphere_in_water_um2_per_um3": {"400 to 700 nm": 21, "700 to 1350 nm": 5.1}, "mean_interband_ε2_from_800_to_2500_nm": 39}, "ground_state": {"method": "r²SCAN", "program": "dft", "energy_above_hull_meV_per_atom": 82, "magnetic_order": "none"}, "notes_on_the_results": {"notes": ["The free electrons' plasma energy is 5.08 eV (4.9 across c and 5.4 along c). The plasmon is given for light polarised along c, where the crystal conducts best. That polarisation's ε₁ first rises through zero at 3.33 eV, but with an ε₂ of 6.8 that is too damped to count as a plasmon. The lowest zero that is sharp, or has little loss, is the plasmon at 10.58 eV.", "For light polarised along c, the ε₂ of the transitions between bands is already over 1 at 0.3 eV, the lowest energy that is looked at, so no onset is given. A clear window, in which it stays under 1 just above the plasmon, is looked for only where the plasmon lies under 5 eV.", "At 633 nm, by axis, ε is −3.1 + 13i across c and −8.4 + 11i along c. Depending on the polarisation, it reflects 52% across c and 64% along c, a contrast of 12 points.", "The absorption of a small sphere of it in water has no strong, clear peak between 0.5 and 5 eV, but rises to 87 μm² per μm³ by 5 eV. The sphere's plasmon needs ε₁ near −3.5 and a small ε₂.", "From 3.90 eV to 4.21 eV, ε₁ is negative for one polarisation and positive for another, and that is the widest of several such stretches. But to count as hyperbolic it has to be larger in size than ε₂ in both, and no such range is 0.05 eV wide. Within that stretch it comes nearest at 4.04 eV, where ε is −2.6 + 6.8i across c and 1.9 + 8.4i along c."]}, "run_times": {"this_property": ["r²SCAN single point with independent-particle optics (9 atoms, 384 k-points, 192-point k-mesh for the optics, 121 bands, k·p interpolation between the k-points): 59 s on 4 vCPUs (AMD EPYC)."]}}